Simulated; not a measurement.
{"formula": "WO(P2O7)", "space_group": "C2/m", "property": "point defect", "of": {"defect": "N on O's site", "site": ["O", "4i", 0.3733, 0, 0.1872]}, "method": {"name": "HSE06 supercell at one k-point, with the atoms held where r²SCAN+rVV10 left them after a search in PBEsol, and corrected for its size", "program": "VASP 6.6.1, with our DFT code for the band gap and the permittivities, and pydefect 0.10.1 for the correction"}, "notes": ["Charges from +1 to −1 were calculated, in a supercell of 88 atoms whose images lie 9.5 Å apart. There, at one mean-value k-point, away from Γ, VASP relaxed twelve defect structures with PBEsol, and then, with r²SCAN+rVV10, the best at each charge that the defect held. A relaxation stops, often at its first step in the second functional, once it is predicted to gain under 4 meV more in the first or 8 meV in the second, and that gain is counted. One that runs out of steps may have up to 50 meV left. The size correction (after Kumagai and Oba) uses a static permittivity of 4.6 to 14.0 by axis. Of three sites it is on the one that is lowest at a charge of −1, by 0.12 and 0.87 eV in PBEsol. Its other charges were started only there, and on another site its levels may differ. Of the six sites that O has, only three were calculated.", "VASP then ran HSE06 on three of the defect's structures and on the perfect cell, with the atoms held. Those are the states that were stable in r²SCAN or might become so, and the hybrid hasn't tested any other charge. The valence-band top is the perfect cell's highest level, moved by r²SCAN's step from its k-point to the true top, and the gap of 3.6 eV is HSE06's by our DFT code. These values leave out spin–orbit coupling, which hardly changes the ground state's gap.", "Each charge's spin was chosen at a k-point that splits degenerate levels, and in PBEsol unless another came close there, so a higher one may be the true one. Only the nearest neighbours are listed, so longer bonds may be left out.", "The remaining notes are on the crystal's structure and ground state.", "The gap in r²SCAN+rVV10 is typically 20 to 30% too narrow, by our tests."], "caution": "Some of these results are doubtful; see the notes after them.", "values": {"host_band_gap_eV": 3.59, "stable_charges": [1, 0, -1], "transition_levels": [{"charges": "+1/0", "above_valence_band_eV": 0.54, "below_conduction_band_eV": 3.05}, {"charges": "0/-1", "above_valence_band_eV": 1.57, "below_conduction_band_eV": 2.02}]}, "structure": {"cell": {"a": 15.392, "b": 5.148, "c": 6.901, "beta": 102.55}, "sites": [["W", "4i", 0.0996, 0, 0.2943], ["P", "4i", 0.3365, 0, 0.9531], ["P", "4i", 0.3406, 0, 0.3866], ["O", "4i", 0.0126, 0, 0.7554], ["O", "4i", 0.2424, 0, 0.3611], ["O", "4i", 0.24, 0, 0.8814], ["O", "4i", 0.3733, 0, 0.1872], ["O", "8j", 0.112, 0.2648, 0.1089], ["O", "8j", 0.1142, 0.2621, 0.5012]], "relaxed_in": "r²SCAN+rVV10", "starting_structure": "a calculated one from the Materials Project"}, "ground_state": {"method": "r²SCAN+rVV10", "program": "our DFT code", "energy_above_hull_meV_per_atom": 0, "magnetic_order": "none"}, "notes_on_the_results": {"notes": ["As the Fermi level rises through the gap, the defect's charge goes from +1 to 0, then −1. (+1/0) lies 0.54 eV above the valence-band top and 3.05 eV below the conduction-band bottom. (0/−1) lies 1.57 eV above the valence-band top and 2.02 eV below the conduction-band bottom.", "Counting from the valence-band top, the study from r²SCAN+rVV10's energies, in the same gap, has (+1/0) at 0.79 eV; (0/−1) at 1.70 eV.", "At a charge of −1, it has 2 P at 1.54 Å, where O had 2 P at 1.56 to 1.59 Å. At a charge of 0, with one unpaired electron and 80% of the atoms' spin on one N and one O, it has 2 P at 1.58 Å, where O had 2 P at 1.56 to 1.59 Å. At a charge of +1, with two unpaired electrons and 57% of the atoms' spin on one N, it has 2 P at 1.65 Å, where O had 2 P at 1.56 to 1.59 Å, and lies 0.3 Å off the site.", "At a charge of +1, HSE06 leaves a force of 1.2 eV/Å, net of any in the perfect cell, on an atom, so that state might gain up to some tenths of an eV by relaxing.", "In the study in r²SCAN, the last hole at a charge of +1 is bound hardly more deeply, if at all, than one that traps itself in the perfect crystal, which gains 1.05 eV with its self-interaction avoided. So it may belong or pass to the host, and that charge may not be stable. In such a compound of W, HSE06's gap may be too wide as well as too narrow, and the levels' depths err with it."], "on_the_method": {"known_error": "Only two deep acceptors' levels were checked, which were 0.06 and 0.13 eV deeper than measured."}}, "run_times": {"this_property": ["Our DFT code, r²SCAN single point (22 atoms, 48 k-points): 15 s on 4 vCPUs (AMD EPYC).", "Our DFT code, r²SCAN single point (22 atoms, 144 k-points): 9 s on 16 vCPUs (AMD EPYC).", "Our DFT code, r²SCAN single point with band energies, 2 runs (22 atoms, 48 k-points): 7 s (bands at 38 k-points) and 10 s (bands at 78 k-points) on 16 vCPUs (AMD EPYC).", "Our DFT code, HSE06 single point with band energies (22 atoms, 48 k-points, bands at 2 k-points): 2.2 min on 16 vCPUs (AMD EPYC).", "Our DFT code, r²SCAN single point with band energies (22 atoms, 100 k-points, bands at 4 k-points): 8 s on 16 vCPUs (AMD EPYC).", "Our DFT code, r²SCAN DFPT Γ-point phonons, permittivity and Born charges with their ground state (22 atoms, 72 k-points, further k-points of its own for the field's response): 71 s on 16 vCPUs (AMD EPYC).", "pydefect, finite-size charge corrections, 13 runs: 2 to 4 s each on 4 vCPUs (AMD EPYC), summing to 40 s.", "Its runs, timed or not, include those on the perfect crystal, and the semilocal search for the defect's structures."]}}